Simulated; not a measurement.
{"series": "Ions by the loss of O from TaOClₙ, in the gas", "what_changes": "the number of Cl ligands, n", "about": "These values are gathered from the members' own records, and the series may have further members that aren't given here. A pair of members is compared in the methods that have both. The methods disagree on it if two put it in opposite orders, each by more than any stated margin, and it's otherwise too close to tell if one is within that margin. Signs are counted likewise. A percentage is null where the mean size is within the margin. Agreement between methods doesn't show that they're right.", "quantities": [{"quantity": "the threshold at 0 K of dissociative attachment, with the electron on what is lost, in eV", "methods_and_checks": ["A threshold is the least energy that an electron has to bring for the parts at rest, with no barrier or resonance calculated, and a negative one means that the step gives out energy. Single points in PySCF, in a triple-zeta basis with diffuse functions (quadruple zeta for CCSD(T)), on ωB97X-D3(BJ) structures, with a shared spin–orbit shift and, unless the value is vertical, zero-point energy. A member may never have been made. Each ion has the lowest form that any start reached. Other isomers weren't searched for, and may lie lower. Thresholds of attachment aren't checked against measurements."], "members": [{"member": "e⁻ + TaO → Ta + O⁻", "note": "ωB97M-V is 0.38 eV from CCSD(T) for this value, so the main value is unsure. The spin–orbit shift, which is only rough for a transition metal's ions, is 0.18 eV for this value. Its own record has more doubts.", "ωB97M-V": 6.21, "PBE0-D3(BJ)": 6.39, "r²SCAN-D4": 6.66, "B2GP-PLYP-D3(BJ)": 6.68, "CCSD(T)": 6.59}, {"member": "e⁻ + TaOCl → TaCl + O⁻", "note": "The methods disagree on the spin of TaOCl: the triplet is lower in PBE0-D3(BJ), by up to 0.03 eV. The relaxed TaOCl is taken as the singlet in every method. The methods disagree on the spin of TaCl: the quintet is lower in PBE0-D3(BJ) and r²SCAN-D4, by up to 0.22 eV. The relaxed TaCl is taken as the triplet in every method. Its own record has more doubts.", "ωB97M-V": 6.55, "PBE0-D3(BJ)": 6.85, "r²SCAN-D4": 7.16, "B2GP-PLYP-D3(BJ)": 7.04, "CCSD(T)": 6.82}, {"member": "e⁻ + TaOCl2 → TaCl2 + O⁻", "note": "The methods disagree on the spin of TaCl2: the doublet is lower in ωB97M-V, by up to 0.03 eV. The relaxed TaCl2 is taken as the quartet in every method.", "ωB97M-V": 6.57, "PBE0-D3(BJ)": 6.53, "r²SCAN-D4": 6.75, "B2GP-PLYP-D3(BJ)": 6.89, "CCSD(T)": 6.74}, {"member": "e⁻ + TaOCl3 → TaCl3 + O⁻", "note": "The methods disagree on the spin of TaCl3: the triplet is lower in PBE0-D3(BJ), by up to 0.03 eV. The relaxed TaCl3 is taken as the singlet in every method. In ωB97M-V, TaCl3 is a mixture of spins (⟨S²⟩ is 0.43, against 0.00 for a pure singlet), and no energy is corrected for that.", "ωB97M-V": 6.44, "PBE0-D3(BJ)": 6.63, "r²SCAN-D4": 6.77, "B2GP-PLYP-D3(BJ)": 6.95, "CCSD(T)": 6.78}], "agreement": {"margin": 0.05, "all methods": {"on_each_member's_sign": {"agree": 4, "disagree": 0}, "on_each_pair's_order": {"agree": 3, "disagree": 1, "too_close_to_tell": 2}}, "PBE0-D3(BJ) against ωB97M-V": {"on_each_member's_sign": {"agree": 4, "disagree": 0}, "on_each_pair's_order": {"agree": 4, "disagree": 1, "too_close_to_tell": 1}, "mean_difference": 0.157, "mean_absolute_difference_as_percent_of_the_mean_size": 2.8, "mean_absolute_difference_in_changes_between_members_as_percent_of_their_mean_size": 86.6}, "r²SCAN-D4 against ωB97M-V": {"on_each_member's_sign": {"agree": 4, "disagree": 0}, "on_each_pair's_order": {"agree": 4, "disagree": 0, "too_close_to_tell": 2}, "mean_difference": 0.392, "mean_absolute_difference_as_percent_of_the_mean_size": 6.1, "mean_absolute_difference_in_changes_between_members_as_percent_of_their_mean_size": 118.5}, "B2GP-PLYP-D3(BJ) against ωB97M-V": {"on_each_member's_sign": {"agree": 4, "disagree": 0}, "on_each_pair's_order": {"agree": 4, "disagree": 1, "too_close_to_tell": 1}, "mean_difference": 0.447, "mean_absolute_difference_as_percent_of_the_mean_size": 6.9, "mean_absolute_difference_in_changes_between_members_as_percent_of_their_mean_size": 49.6}, "CCSD(T) against ωB97M-V": {"on_each_member's_sign": {"agree": 4, "disagree": 0}, "on_each_pair's_order": {"agree": 3, "disagree": 0, "too_close_to_tell": 3}, "mean_difference": 0.29, "mean_absolute_difference_as_percent_of_the_mean_size": 4.5, "mean_absolute_difference_in_changes_between_members_as_percent_of_their_mean_size": 58.8}}}, {"quantity": "the threshold at 0 K of dissociative ionisation, in eV", "methods_and_checks": ["A threshold is the least energy that an electron has to bring for the parts at rest, with no barrier or resonance calculated, and a negative one means that the step gives out energy. Single points in PySCF, in a triple-zeta basis with diffuse functions (quadruple zeta for CCSD(T)), on ωB97X-D3(BJ) structures, with a shared spin–orbit shift and, unless the value is vertical, zero-point energy. A member may never have been made. Each ion has the lowest form that any start reached. Other isomers weren't searched for, and may lie lower. The check that follows covers only the members that are marked as within it. On 16 measured thresholds of dissociative ionisation (of halomethanes, three hydrides and three carbonyls), ωB97M-V is off by a mean of 0.25 eV (2.1%), which passes the limit of 3% that was set beforehand, as do its trends."], "members": [{"member": "e⁻ + TaO → Ta⁺ + O + 2 e⁻", "note": "CCSD(T) is unsure, since its triples move it by 0.81 eV for this value. One determinant may give only part of the spin–orbit lowering of the free Ta⁺, so thresholds that produce it may be too high.", "ωB97M-V": 15.39, "PBE0-D3(BJ)": 15.16, "r²SCAN-D4": 15.4, "B2GP-PLYP-D3(BJ)": 15.67, "CCSD(T)": 15.62}, {"member": "e⁻ + TaOCl → TaCl⁺ + O + 2 e⁻", "note": "The methods disagree on the spin of TaOCl: the triplet is lower in PBE0-D3(BJ), by up to 0.03 eV. The relaxed TaOCl is taken as the singlet in every method. CCSD(T) is unsure, since its triples move it by 0.61 eV for this value. Its own record has more doubts.", "ωB97M-V": 15.28, "PBE0-D3(BJ)": 15.13, "r²SCAN-D4": 15.45, "B2GP-PLYP-D3(BJ)": 15.48, "CCSD(T)": 15.41}, {"member": "e⁻ + TaOCl2 → TaCl2⁺ + O + 2 e⁻", "ωB97M-V": 15.76, "PBE0-D3(BJ)": 15.66, "r²SCAN-D4": 15.93, "B2GP-PLYP-D3(BJ)": 15.97, "CCSD(T)": 15.96}, {"member": "e⁻ + TaOCl3 → TaCl3⁺ + O + 2 e⁻", "ωB97M-V": 15.6, "PBE0-D3(BJ)": 15.51, "r²SCAN-D4": 15.74, "B2GP-PLYP-D3(BJ)": 15.82, "CCSD(T)": 15.77}], "agreement": {"margin": 0.05, "all methods": {"on_each_member's_sign": {"agree": 4, "disagree": 0}, "on_each_pair's_order": {"agree": 5, "disagree": 0, "too_close_to_tell": 1}}, "PBE0-D3(BJ) against ωB97M-V": {"on_each_member's_sign": {"agree": 4, "disagree": 0}, "on_each_pair's_order": {"agree": 5, "disagree": 0, "too_close_to_tell": 1}, "mean_difference": -0.142, "mean_absolute_difference_as_percent_of_the_mean_size": 0.9, "mean_absolute_difference_in_changes_between_members_as_percent_of_their_mean_size": 28.5}, "r²SCAN-D4 against ωB97M-V": {"on_each_member's_sign": {"agree": 4, "disagree": 0}, "on_each_pair's_order": {"agree": 5, "disagree": 0, "too_close_to_tell": 1}, "mean_difference": 0.123, "mean_absolute_difference_as_percent_of_the_mean_size": 0.8, "mean_absolute_difference_in_changes_between_members_as_percent_of_their_mean_size": 30.9}, "B2GP-PLYP-D3(BJ) against ωB97M-V": {"on_each_member's_sign": {"agree": 4, "disagree": 0}, "on_each_pair's_order": {"agree": 6, "disagree": 0}, "mean_difference": 0.228, "mean_absolute_difference_as_percent_of_the_mean_size": 1.5, "mean_absolute_difference_in_changes_between_members_as_percent_of_their_mean_size": 15.2}, "CCSD(T) against ωB97M-V": {"on_each_member's_sign": {"agree": 4, "disagree": 0}, "on_each_pair's_order": {"agree": 6, "disagree": 0}, "mean_difference": 0.183, "mean_absolute_difference_as_percent_of_the_mean_size": 1.2, "mean_absolute_difference_in_changes_between_members_as_percent_of_their_mean_size": 20.0}}}, {"quantity": "the threshold at 0 K of dissociative attachment, with the electron on what remains, in eV", "methods_and_checks": ["A threshold is the least energy that an electron has to bring for the parts at rest, with no barrier or resonance calculated, and a negative one means that the step gives out energy. Single points in PySCF, in a triple-zeta basis with diffuse functions (quadruple zeta for CCSD(T)), on ωB97X-D3(BJ) structures, with a shared spin–orbit shift and, unless the value is vertical, zero-point energy. A member may never have been made. Each ion has the lowest form that any start reached. Other isomers weren't searched for, and may lie lower. Thresholds of attachment aren't checked against measurements."], "members": [{"member": "e⁻ + TaO → Ta⁻ + O", "note": "The spin–orbit shift, which is only rough for a transition metal's ions, is 0.13 eV for this value. One determinant may give only part of the spin–orbit lowering of the free Ta⁻, so thresholds that produce it may be too high.", "ωB97M-V": 7.9, "PBE0-D3(BJ)": 7.62, "r²SCAN-D4": 7.93, "B2GP-PLYP-D3(BJ)": 8.26, "CCSD(T)": 8.01}, {"member": "e⁻ + TaOCl → TaCl⁻ + O", "note": "The methods disagree on the spin of TaOCl: the triplet is lower in PBE0-D3(BJ), by up to 0.03 eV. The relaxed TaOCl is taken as the singlet in every method. In ωB97M-V, TaOCl is a mixture of spins (⟨S²⟩ is 0.64, against 0.00 for a pure singlet), and no energy is corrected for that. Its own record has more doubts.", "ωB97M-V": 6.86, "PBE0-D3(BJ)": 6.96, "r²SCAN-D4": 7.35, "B2GP-PLYP-D3(BJ)": 7.22, "CCSD(T)": 7.03}, {"member": "e⁻ + TaOCl2 → TaCl2⁻ + O", "note": "The methods disagree on the spin of TaCl2⁻: the singlet is lower in r²SCAN-D4, by up to 0.10 eV. The relaxed TaCl2⁻ is taken as the triplet in every method.", "ωB97M-V": 6.34, "PBE0-D3(BJ)": 6.55, "r²SCAN-D4": 7.04, "B2GP-PLYP-D3(BJ)": 6.71, "CCSD(T)": 6.52}, {"member": "e⁻ + TaOCl3 → TaCl3⁻ + O", "note": "CCSD(T) is unsure, since its triples move it by 0.66 eV for this value. The doublet of TaCl3⁻ lies too close to its quartet to be sure of its spin.", "ωB97M-V": 6.64, "PBE0-D3(BJ)": 6.58, "r²SCAN-D4": 6.97, "B2GP-PLYP-D3(BJ)": 7.08, "CCSD(T)": 6.87}], "agreement": {"margin": 0.05, "all methods": {"on_each_member's_sign": {"agree": 4, "disagree": 0}, "on_each_pair's_order": {"agree": 5, "disagree": 1}}, "PBE0-D3(BJ) against ωB97M-V": {"on_each_member's_sign": {"agree": 4, "disagree": 0}, "on_each_pair's_order": {"agree": 5, "disagree": 0, "too_close_to_tell": 1}, "mean_difference": -0.0075, "mean_absolute_difference_as_percent_of_the_mean_size": 2.3, "mean_absolute_difference_in_changes_between_members_as_percent_of_their_mean_size": 33.3}, "r²SCAN-D4 against ωB97M-V": {"on_each_member's_sign": {"agree": 4, "disagree": 0}, "on_each_pair's_order": {"agree": 5, "disagree": 1}, "mean_difference": 0.387, "mean_absolute_difference_as_percent_of_the_mean_size": 5.6, "mean_absolute_difference_in_changes_between_members_as_percent_of_their_mean_size": 44.3}, "B2GP-PLYP-D3(BJ) against ωB97M-V": {"on_each_member's_sign": {"agree": 4, "disagree": 0}, "on_each_pair's_order": {"agree": 6, "disagree": 0}, "mean_difference": 0.382, "mean_absolute_difference_as_percent_of_the_mean_size": 5.5, "mean_absolute_difference_in_changes_between_members_as_percent_of_their_mean_size": 5.1}, "CCSD(T) against ωB97M-V": {"on_each_member's_sign": {"agree": 4, "disagree": 0}, "on_each_pair's_order": {"agree": 6, "disagree": 0}, "mean_difference": 0.172, "mean_absolute_difference_as_percent_of_the_mean_size": 2.5, "mean_absolute_difference_in_changes_between_members_as_percent_of_their_mean_size": 7.6}}}]}